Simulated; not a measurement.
{"material": "amorphous Al₅₈Si₄₂ oxynitride with 18% N", "family": "silicate glasses and oxynitrides", "design": {"base": "Al", "second": "Si", "second_percent": 42, "third": null, "third_percent": 0, "fourth": null, "fourth_percent": 0, "nitrogen": 18}, "nominal_atomic_percent": {"Al": 22.58, "N": 10.99, "O": 50.08, "Si": 16.35}, "method": "One cell of this glass, which learned potentials quenched from the melt and DFT then relaxed. One cell's values scatter about the glass's. Springs kept the hot anions from pairing. So fast a quench leaves more disorder than a real glass has, and the composition may really crystallise or unmix. VASP then calculated the cells in r²SCAN+rVV10 at one k-point, without spin. A cell counts as relaxed if no force is over 0.15 eV/Å. A learned potential proposes how the ions follow a strain or a field, and directions in which it slides are pinned. That can leave one cell's modulus a fifth too high. The moduli are Voigt's averages, an upper bound. Neighbours are counted within 1.32 times the cation's usual distance to its three nearest anions, and their means are over the cations. The mean bond length averages each kind of bond's median. The formation energy is from the elements' crystals and molecules, whose runs had their own cutoff and k-meshes, with no correction. The electrons' responses are plain r²SCAN's. The spectrum is of independent electrons on a finer mesh, with the empty bands raised by HSE06's shift. Tauc's line is fitted where α is 30,000 to 200,000 per cm, and no gap is given where it ends well below the cells' lowest transitions. The index is at 633 nm, from ε∞ in a finite field, with that spectrum's dispersion.", "check_against_measurements": {"summary": "Against measurements on dense films and bulk glasses of oxides and oxynitrides, this method's mean error, and its root-mean-square error in a change, were: density 1% low and 5% (45 cases); Young's modulus 18% low and 21% (29 cases); index 1% high and 3% (34 cases); dielectric constant κ 3% low and 37% (76 cases); Tauc gap 13% low and 23% (31 cases, and 1 with no value). Over amorphous materials of all sorts, they were 1% high and 2% for 50 bond lengths, and 1% high and 13% for 53 coordination numbers. No formation energy or thermal conductivity was compared.", "properties": {"density": {"bar": "met", "least_change_taken_as_resolved": "12%"}, "Young's modulus": {"bar": "missed, with an error in a change of 21% (23% among films), against a bar of 11% and 64% for predicting no change", "least_change_taken_as_resolved": "26%"}, "refractive index": {"bar": "missed, with an error in a change of 4.1% among films, against a bar of 3.5% and 19% for predicting no change", "least_change_taken_as_resolved": "7%"}, "dielectric constant κ": {"bar": "missed, with an error in a change of 37% (45% among films), against a bar of 15% and 90% for predicting no change", "least_change_taken_as_resolved": "57%"}, "Tauc gap": {"bar": "missed, with an error in a change of 23%, against a bar of 9% and 39% for predicting no change", "least_change_taken_as_resolved": "26%"}, "mean bond length": {"bar": "missed, with an error in a change of 2.7% among films, against a bar of 2% and 22% for predicting no change", "least_change_taken_as_resolved": "4%"}, "mean coordination number": {"bar": "missed, with an error in a change of 13% (15% among films), against a bar of 10% and 69% for predicting no change", "least_change_taken_as_resolved": "17%"}}}, "atoms_in_the_cell": {"Al": 23, "N": 11, "O": 50, "Si": 16}, "density_g_per_cm3": 2.792, "youngs_modulus_gpa": 120.903, "mean_coordination": 4.256, "mean_bond_length_angstrom": 1.767, "formation_energy_ev_per_atom": -2.683, "static_dielectric_constant": 6.97, "refractive_index": 1.667, "tauc_gap_ev": 5.649, "bulk_modulus_gpa": 87.252, "shear_modulus_gpa": 47.635, "electronic_dielectric_constant": 2.732, "hse06_gap_between_levels_at_gamma_ev": 4.645, "failures": [], "structure_from_the_learned_potential": {"cubic_cell_side_angstrom": 10.652, "positions_angstrom": {"Al": [[2.206, 8.329, 2.798], [3.411, 4.692, 6.656], [5.337, 1.1, 4.87], [0.693, 3.144, 1.805], [4.26, 2.549, 8.354], [8.891, 1.665, 3.092], [3.527, 8.185, 5.841], [9.462, 2.742, 6.493], [10.455, 5.845, 2.519], [3.048, 10.006, 0.91], [6.54, 4.477, 7.75], [8.191, 3.872, 1.144], [6.446, 8.823, 5.033], [7.383, 9.664, 7.948], [10.192, 10.515, 5.194], [1.616, 7.2, 10.621], [2.424, 4.252, 9.992], [7.922, 6.61, 3.608], [6.391, 1.246, 1.981], [9.539, 0.548, 8.328], [3.826, 3.025, 3.41], [10.102, 3.257, 9.637], [7.05, 1.972, 9.538]], "N": [[7.303, 5.809, 8.691], [7.51, 8.367, 3.616], [7.94, 0.147, 1.593], [6.832, 5.147, 4.134], [7.513, 8.672, 6.468], [6.295, 0.183, 3.612], [9.395, 6.487, 6.882], [5.765, 2.913, 4.638], [2.771, 4.971, 8.399], [10.31, 8.757, 5.642], [7.484, 2.75, 2.407]], "O": [[6.003, 3.009, 8.528], [1.355, 4.865, 2.532], [6.063, 7.42, 10.558], [8.201, 4.01, 7.172], [0.15, 6.731, 0.779], [3.833, 3.113, 10.102], [2.629, 10.184, 2.686], [3.192, 6.897, 2.683], [9.011, 0.062, 3.892], [0.989, 0.535, 4.529], [9.509, 5.77, 4.21], [2.972, 0.962, 0.374], [5.684, 9.331, 8.586], [2.062, 8.573, 0.944], [5.55, 0.159, 6.366], [3.936, 7.451, 9.164], [4.229, 0.843, 8.585], [10.563, 4.036, 6.037], [1.458, 7.342, 8.912], [8.532, 7.516, 10.312], [0.981, 3.342, 0.001], [9.804, 4.161, 1.867], [2.568, 5.699, 0.423], [3.419, 9.396, 7.093], [8.631, 2.732, 4.641], [8.412, 2.874, 10.32], [4.543, 9.425, 0.309], [10.227, 1.469, 1.863], [4.661, 1.973, 2.079], [8.89, 6.768, 2.116], [9.957, 0.497, 10.076], [3.198, 6.687, 6.708], [3.763, 4.559, 4.757], [3.882, 4.301, 2.186], [9.57, 0.88, 6.463], [7.288, 5.256, 0.697], [5.372, 5.009, 6.565], [3.587, 2.967, 6.874], [10.075, 2.293, 8.21], [2.228, 8.52, 4.682], [9.91, 4.905, 9.119], [7.692, 0.655, 8.57], [0.994, 6.336, 5.459], [4.937, 8.11, 4.957], [5.856, 1.499, 0.136], [0.575, 7.577, 3.204], [9.233, 9.307, 8.108], [3.603, 1.384, 4.396], [2.013, 2.308, 2.818], [9.964, 9.233, 1.208]], "Si": [[9.495, 7.707, 0.926], [0.761, 7.81, 4.833], [7.282, 6.419, 10.249], [7.677, 9.943, 3.112], [9.128, 8.232, 6.757], [4.594, 10.32, 7.595], [2.839, 5.483, 2.082], [5.412, 4.584, 4.971], [7.26, 3.455, 3.955], [2.241, 0.858, 3.627], [9.517, 0.155, 0.914], [2.782, 6.651, 8.301], [8.825, 5.395, 8.053], [5.02, 8.39, 9.864], [4.253, 1.898, 0.487], [10.247, 5.552, 5.683]]}}, "structure_relaxed_by_dft": {"cubic_cell_side_angstrom": 10.638, "positions_angstrom": {"Al": [[2.211, 8.316, 2.795], [3.385, 4.678, 6.638], [5.333, 1.099, 4.878], [0.697, 3.143, 1.808], [4.248, 2.547, 8.336], [8.878, 1.66, 3.089], [3.515, 8.183, 5.834], [9.454, 2.731, 6.487], [10.448, 5.838, 2.514], [3.023, 10.002, 0.905], [6.532, 4.463, 7.729], [8.184, 3.87, 1.144], [6.445, 8.802, 5.023], [7.37, 9.671, 7.922], [10.171, 10.497, 5.192], [1.607, 7.192, 10.598], [2.426, 4.251, 9.983], [7.914, 6.593, 3.603], [6.379, 1.242, 1.98], [9.539, 0.544, 8.318], [3.821, 3.02, 3.405], [10.1, 3.245, 9.629], [7.046, 1.976, 9.525]], "N": [[7.285, 5.799, 8.676], [7.508, 8.352, 3.612], [7.928, 0.148, 1.59], [6.819, 5.144, 4.129], [7.499, 8.643, 6.465], [6.296, 0.191, 3.618], [9.385, 6.47, 6.875], [5.755, 2.91, 4.626], [2.75, 4.965, 8.381], [10.298, 8.738, 5.64], [7.478, 2.746, 2.405]], "O": [[5.992, 2.998, 8.51], [1.363, 4.862, 2.534], [6.057, 7.425, 10.558], [8.193, 3.995, 7.163], [0.151, 6.711, 0.775], [3.83, 3.112, 10.083], [2.61, 10.174, 2.681], [3.207, 6.892, 2.687], [9.005, 0.056, 3.883], [0.979, 0.54, 4.533], [9.499, 5.755, 4.202], [2.942, 0.976, 0.379], [5.677, 9.331, 8.574], [2.059, 8.556, 0.945], [5.549, 0.184, 6.388], [3.954, 7.433, 9.129], [4.204, 0.845, 8.601], [10.563, 4.019, 6.028], [1.468, 7.359, 8.89], [8.521, 7.5, 10.293], [0.988, 3.336, 0.003], [9.796, 4.16, 1.864], [2.568, 5.701, 0.42], [3.403, 9.396, 7.085], [8.624, 2.726, 4.641], [8.41, 2.863, 10.312], [4.517, 9.431, 0.292], [10.22, 1.466, 1.861], [4.651, 1.957, 2.078], [8.88, 6.757, 2.115], [9.955, 0.495, 10.063], [3.202, 6.679, 6.685], [3.75, 4.548, 4.734], [3.887, 4.286, 2.167], [9.535, 0.874, 6.454], [7.269, 5.246, 0.7], [5.351, 4.998, 6.559], [3.569, 2.949, 6.851], [10.074, 2.29, 8.198], [2.221, 8.516, 4.673], [9.894, 4.896, 9.123], [7.686, 0.665, 8.556], [1.0, 6.319, 5.446], [4.922, 8.127, 4.945], [5.855, 1.501, 0.134], [0.579, 7.557, 3.193], [9.221, 9.302, 8.098], [3.602, 1.371, 4.391], [2.01, 2.312, 2.821], [9.951, 9.216, 1.211]], "Si": [[9.483, 7.691, 0.921], [0.757, 7.795, 4.824], [7.265, 6.41, 10.234], [7.668, 9.926, 3.108], [9.115, 8.213, 6.755], [4.58, 10.316, 7.601], [2.849, 5.478, 2.077], [5.402, 4.582, 4.963], [7.252, 3.451, 3.95], [2.232, 0.861, 3.631], [9.508, 0.154, 0.914], [2.785, 6.64, 8.279], [8.812, 5.386, 8.051], [5.014, 8.385, 9.848], [4.246, 1.891, 0.48], [10.238, 5.535, 5.678]]}}, "run_times": ["melt and quench on the learned potential PET-MAD-S 1.6 (with VASP's single points, to correct its pressure), 6 runs (100 to 103 atoms): 6,491 to 7,222 s each on 4 vCPUs (AMD EPYC).", "r²SCAN+rVV10 relaxation in VASP, 6 runs (100 to 103 atoms): 167 to 314 s each on 16 vCPUs (AMD EPYC, Intel Xeon).", "r²SCAN response to a field in VASP, 4 runs (100 to 103 atoms): 434 to 927 s each on 16 vCPUs (Intel Xeon).", "r²SCAN+rVV10 force constants in VASP, 4 runs (100 to 103 atoms): 353 to 659 s each on 16 vCPUs (AMD EPYC, Intel Xeon).", "r²SCAN+rVV10 elastic constants in VASP, 6 runs (100 to 103 atoms): 551 to 1,173 s each on 16 vCPUs (AMD EPYC, Intel Xeon).", "HSE06 levels in VASP, 4 runs (100 to 103 atoms): 102 to 161 s each on 16 vCPUs (AMD EPYC, Intel Xeon).", "r²SCAN optical spectrum in VASP, 4 runs (100 to 103 atoms): 355 to 690 s each on 16 vCPUs (AMD EPYC, Intel Xeon)."]}